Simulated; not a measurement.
{"formula": "YScCu2As4", "space_group": "P4mm", "property": "orbital make-up of the electronic states", "method": {"name": "r²SCAN, with Löwdin's projections of the states", "program": "our DFT code", "known_error": "In our tests on 61 crystals, our DFT code and VASP agreed within 0.05 eV on a centre and 1 point on a share nine times in ten, but another choice of orbitals often changes a share by 10 to 60% of itself, and typically moves a centre by 0.1 eV, or by 0.3 for an early metal's d and 0.7 for a metal's p."}, "notes": ["Our DFT code projects the states on free atoms' orbitals, made orthogonal by Löwdin's method, and our own script averages over energy, so counts and shares are approximate.", "A shell's centre is the mean energy of the middle 80% of its filled states, over all its element's atoms, and its marks are the means around their 10% and 90% points. Its count includes its share of the bonds, so a formally empty shell has one too.", "Energies are from the Fermi level, and states are counted down to −12 eV, or −17 for Y 4d, Sc 3d, As 4s and As 4p. A shell may have gaps between its marks, so its centre is a mean and needn't be a level. Weight in a distant band can pull a mark far out, and the centre too.", "Densities of states are of both spins, and are converged to about 5%, except beside narrow peaks and in dips. Those at the Fermi level are averaged over about 0.1 eV, so beside a steep edge they take in its tail.", "The rest of the states lies in shells that aren't named, such as most elements' outer s, or in no orbital, as between the atoms. Most metals' empty p shells aren't projected on, so their neighbours' counts and shares take in part of that weight.", "The d shells of Y and Sc are wide enough to take in part of the neighbours' states, so their weight in the filled states and at the Fermi level can be too high."], "values": {"filled_shells": {"Y 4d": {"electrons_per_atom": 2.2, "centre_eV": null, "lower_mark_eV": null, "upper_mark_eV": -0.7}, "Sc 3d": {"electrons_per_atom": 1.9, "centre_eV": -2.45, "lower_mark_eV": -7.9, "upper_mark_eV": -0.6}, "Cu 3d": {"electrons_per_atom": 9.7, "centre_eV": -3.09, "lower_mark_eV": -4.4, "upper_mark_eV": -1.7}, "As 4s": {"electrons_per_atom": 1.6, "centre_eV": -11.15, "lower_mark_eV": -13.1, "upper_mark_eV": -5.8}, "As 4p": {"electrons_per_atom": 3.8, "centre_eV": -3.42, "lower_mark_eV": -6.5, "upper_mark_eV": -0.9}}, "states_at_the_fermi_level_per_eV_per_atom": 0.21, "mean_states_per_eV_per_atom_in_ranges_from_the_fermi_level": {"−1.5 to 0 eV": 0.52, "−0.3 to 0 eV": 0.26, "0 to 0.3 eV": 0.19, "0 to 1.5 eV": 0.19}, "shares_at_the_fermi_level_percent": {"As 4p": 57, "Cu 3d": 12, "Sc 3d": 12, "Y 4d": 9, "As 4s": 5, "the rest": 4}, "states_at_the_fermi_level_per_eV_per_atom_of_its_element": {"Y 4d": 0.15, "Sc 3d": 0.2, "Cu 3d": 0.1, "As 4s": 0.022, "As 4p": 0.24}}, "structure": {"cell": {"a": 3.828, "c": 9.723}, "sites": [["Y", "1a", 0, 0, 0], ["Sc", "1b", 0.5, 0.5, 0.4658], ["Cu", "2c", 0.5, 0, 0.7248], ["As", "1a", 0, 0, 0.5629], ["As", "1b", 0.5, 0.5, 0.8882], ["As", "2c", 0.5, 0, 0.2419]], "relaxed_in": "r²SCAN", "starting_structure": "a calculated one from the Open Quantum Materials Database"}, "ground_state": {"method": "r²SCAN", "program": "our DFT code", "energy_above_hull_meV_per_atom": 14, "magnetic_order": "none"}, "notes_on_the_results": {"notes": ["Part of Y 4d lies far down, among the s bands, which pull its lower mark down to −10.0 eV, and can pull its centre too, which comes out at −3.23 eV, so neither is given as a value.", "Within 1.5 eV of the Fermi level the density of states, per eV and atom and averaged over about 0.1 eV, is highest (0.80) at the lower end of that range. Within 1.5 eV of the Fermi level it is lowest (0.11) at +0.60 eV."]}, "run_times": {"this_property": ["Our DFT code, r²SCAN single point with density of states (8 atoms, 324 k-points, 2,023-point k-mesh for the density of states): 19 s on 16 vCPUs (AMD EPYC)."]}}